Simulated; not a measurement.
{"formula": "Cu5Cr2O2(PO4)4", "space_group": "C2", "property": "band gap", "method": {"name": "HSE06, without phonons or spin–orbit coupling", "program": "dft", "known_error": "In our tests on 44 magnetic insulators of 3d metals, HSE06 missed the measured gap, mostly an edge of absorption, by 0.7 eV on average, and was usually too wide."}, "notes": ["Whether the gap is direct is judged in the zone of the magnetic cell, which is twice as large as the crystal's primitive cell and folds its bands.", "Excitations within a partly filled d shell can absorb light far below this gap.", "The remaining notes are on the crystal's structure and ground state.", "r²SCAN+U can choose the wrong magnetic order, or give one to a crystal that really has none."], "caution": "The crystal's structure or ground state is in some doubt; see the notes after the results.", "structure": {"cell": {"a": 12.999, "b": 6.372, "c": 8.285, "beta": 112.05}, "sites": [["Cu", "2a", 0, 0, 0], ["Cu", "4c", 0.1232, 0.2787, 0.7684], ["Cu", "4c", 0.1247, 0.7887, 0.7678], ["Cr", "4c", 0.1072, 0.5322, 0.4699], ["P", "4c", 0.1268, 0.0309, 0.4093], ["P", "4c", 0.1581, 0.5341, 0.0956], ["O", "4c", 0.0244, 0.0276, 0.2369], ["O", "4c", 0.0555, 0.5334, 0.6626], ["O", "4c", 0.1135, 0.7386, 0.992], ["O", "4c", 0.1136, 0.3333, 0.991], ["O", "4c", 0.1148, 0.2241, 0.5146], ["O", "4c", 0.1169, 0.8395, 0.5185], ["O", "4c", 0.1351, 0.536, 0.2603], ["O", "4c", 0.2129, 0.0352, 0.8575], ["O", "4c", 0.2326, 0.0309, 0.373]], "relaxed_in": "r²SCAN+U (U = 1 eV on Cr)", "starting_structure": "a calculated one from the Open Quantum Materials Database"}, "values": {"band_gap_eV": 2.92, "gap_type": "indirect", "least_direct_gap_eV": 2.95, "sizes_of_the_largest_moments_within_atomic_spheres_μB": {"Cr": 2.39, "Cu": 0.79, "O": 0.14}}, "ground_state": {"method": "r²SCAN+U", "program": "dft", "energy_above_hull_meV_per_atom": 0, "band_gap_eV": 0.83, "magnetic_order": "antiferromagnetic", "kind_of_order_is_decided_in_this_method": false}, "notes_on_the_results": {"notes": ["The remaining notes are on the crystal's structure and ground state.", "The crystal's relaxation began in space group C2/m with 29 atoms in the primitive cell, and didn't keep that symmetry.", "The magnetic order is undecided, since the lowest states are too close to rank with confidence.", "The gap depends on the order: in r²SCAN+U and on the same k-points, another state, with a net moment of 1.0 μB per formula unit, has a gap that is 0.32 eV narrower."]}, "run_times": {"this_property": ["HSE06 single point with band energies (58 atoms, 12 k-points, bands at 7 k-points, spin-polarised): 3.7 min on 32 vCPUs (AMD EPYC)."]}}